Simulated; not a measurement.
{"formula": "SrTiO3", "space_group": "P4mm", "property": "point defect", "of": {"defect": "Nb on Ti's site"}, "method": {"name": "r²SCAN supercell at one k-point, searched from several starting structures in PBEsol, relaxed in VASP, given its energies by single points in our DFT code, corrected for its size, and set against HSE06's band edges", "program": "VASP 6.6.1 for the supercells' structures, with our DFT code for their energies, our DFT code for the band edges and the permittivity, and pydefect 0.10.1 for the correction", "known_error": "Twenty donors' levels were 0.15 eV from measured ones on average, but the seven deeper than 0.1 eV were 0.4 off and the worst 1.4; formation energies were 0.5 eV off for Schottky and Frenkel pairs, nearly all in halides, and a like calculation of neutral oxygen vacancies was 0.8 eV off. All those tests but the oxygen vacancies' had VASP's energies for the supercells, and not our DFT code's. The cells weren't relaxed again in our DFT code, which would usually change the energies only slightly."}, "notes": ["Charges from +1 to −1 were calculated, in a supercell of 60 atoms whose images lie 9.6 Å apart. There, at one mean-value k-point, away from Γ, VASP relaxed ten defect structures with PBEsol, and then, with r²SCAN, the best at each charge that the defect held. A relaxation stops, often at its first step in the second functional, once it is predicted to gain under 4 meV more in the first or 8 meV in the second, and that gain is counted. One that runs out of steps may have up to 50 meV left. The size correction (after Kumagai and Oba) uses a static permittivity taken as 109 to over 200 by axis. In our DFT code's perturbation theory with r²SCAN a polar vibration is imaginary, at 51i cm⁻¹, so the crystal has no static permittivity of its own, and that vibration is taken as real and very soft.", "Only the nearest neighbours are listed, so longer bonds may be left out. In such a compound of Ti, HSE06's gap may be too wide as well as too narrow, and the levels' depths err with it. The edges' error also passes into the formation energies of charged states, and of those with a shallow or localised carrier.", "The remaining notes are on the crystal's structure and ground state.", "The gap in r²SCAN is typically 20 to 30% too narrow, by our tests."], "caution": "Some of these results are doubtful; see the notes after them.", "structure": {"cell": {"a": 3.904, "c": 3.922}, "sites": [["Sr", "1a", 0, 0, 0], ["Ti", "1b", 0.5, 0.5, 0.4965], ["O", "1b", 0.5, 0.5, 0.0161], ["O", "2c", 0.5, 0, 0.516]], "relaxed_in": "r²SCAN", "starting_structure": "a calculated one from the Open Quantum Materials Database"}, "values": {"host_band_gap_eV": 3.36, "stable_charges": [1, 0], "further_charges_may_be_stable": true, "transition_levels": [{"charges": "+1/0", "above_valence_band_eV": 3.36, "below_conduction_band_eV": 0.0, "kind": "shallow donor"}], "formation_energy_with_fermi_level_at_valence_band_top_eV": {"+1": -3.17, "0": 0.18}, "formation_energy_with_fermi_level_in_mid_gap_eV": -1.5, "growth_for_these_energies": {"favours_the_defect": "most", "chemical_potentials_from_elements_at_0_K_eV": {"Nb": -1.61, "Ti": -3.12}, "in_equilibrium_with": ["solid Sr₃Ti₂NbO₉ from Alexandria"]}}, "ground_state": {"method": "r²SCAN", "program": "our DFT code", "energy_above_hull_meV_per_atom": 0, "magnetic_order": "none"}, "notes_on_the_results": {"notes": ["By its imaginary polar vibration the perfect crystal would distort at 0 K, and these numbers are for the undistorted form.", "Aligned by the mean electrostatic potential, HSE06's valence-band top lies 0.70 eV below r²SCAN's, and its conduction-band bottom 0.41 eV above r²SCAN's, whose gap is 2.25 eV with the supercell's settings. Unless it is said below, a deep level stays put while those edges move, so its depth changes by that edge's shift.", "The formation energies and levels are from single points in our DFT code with r²SCAN, at the same k-point, on the structures that VASP relaxed: the perfect cell's and the defect's at a charge of +1. The elements' energies are our DFT code's too, as the chemical potentials are. The structures, the spins, the orbitals that decide which states count and the band masses are VASP's. So are r²SCAN's own gap and band edges above.", "The level (+1/0) is shallow: no deeper state of its electron was found by a search that began in PBEsol, and a hydrogen-like model with a calculated band mass of 0.63 free-electron masses binds it by under 0.01 eV.", "At a charge of +1, it has 6 O at 1.98 Å, where Ti had 6 O at 1.88 to 2.04 Å.", "Where Nb has a partly filled d or f shell, its levels are less sure, since r²SCAN misplaces such a shell. At a charge of −1 the extra electrons spread widely from each of the search's usual starting structures that settled in PBEsol, whose conduction band lies too low. So four distorted starting structures were relaxed again at a k-point where that band lies 0.09 eV higher. None gave a settled structure with those electrons localised in the gap. A DX centre isn't ruled out.", "O₂ is taken as no richer than at 1000 K and 1 bar, and all else is at 0 K. With the Fermi level less than 3.17 eV above the valence-band top its energy is below zero, so it would form until it had pushed the Fermi level back."]}, "run_times": {"this_property": ["Our DFT code, r²SCAN single point, 4 runs: from 5 s (5 atoms, 128 k-points) to 38 s (60 atoms, 1 k-point) on 4 vCPUs, summing to 93 s.", "Our DFT code, HSE06 single point with band energies (5 atoms, 128 k-points, bands at 2 k-points): 11 s on 16 vCPUs (AMD EPYC).", "Our DFT code, r²SCAN single point with band energies (5 atoms, 384 k-points, bands at 4 k-points): 6 s on 4 vCPUs (AMD EPYC).", "Our DFT code, r²SCAN DFPT Γ-point phonons, permittivity and Born charges with their ground state (5 atoms, 250 k-points, further k-points of its own for the field's response): 21 s on 4 vCPUs (AMD EPYC).", "pydefect, finite-size charge corrections, 12 runs: 2 to 4 s each on 4 vCPUs (AMD EPYC), summing to 33 s.", "Its runs, timed or not, include those on the perfect crystal, and any on an element, but not those behind its hull of competing phases."]}}